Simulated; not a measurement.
{"property": "core-level binding energies and their shifts (XPS)", "surface": "Si(100)-(2×1), with one H on each dimer atom", "species": "What this step leaves on the surface.", "step": "Ligand exchange on a hydrogen-ended face, on Si(100)-(2×1), with one H on each dimer atom: MnCp₂ binds at Si–H and loses Cp as CpH", "equation": "Si–H* + MnCp₂ → Si–Mn(C₅H₅)* + CpH", "notation": "A star marks what is bound to the surface. Cp is cyclopentadienyl.", "molecules": ["MnCp₂, bis(cyclopentadienyl)manganese", "CpH, cyclopentadiene"], "structure_from": "r²SCAN+rVV10 in our DFT code relaxed it, after a search with a learned potential. In that functional the step's energy is +0.21 eV, where a negative one is downhill. That doesn't show that the step occurs, and the product may have lower forms.", "series": ["Core levels after a step on several surfaces: MnCp₂ binds at X–H and loses Cp as CpH, changing the surface", "Core levels after a step on Si(100)-(2×1), with one H on each dimer atom: M(C₅H₅)₂ binds at Si–H and loses Cp as CpH, changing the central atom M", "Core levels after a step on Si(100)-(2×1), with one H on each dimer atom: MnL₂ binds at Si–H and loses L as HL, changing the ligand L"], "slab": "The slab was cut from the bulk crystal, with 7 atomic layers and an H-capped back. The lowest 2 layers and their H are held. Here its cell has 56 Si, 28 H, Mn and 5 C in all, on 1.18 nm², which makes 0.85 of the added species per nm². This is the flat monohydride, whereas a wafer that was last cleaned in HF is rougher and richer in H.", "definition": "A binding energy is the energy that takes one electron out of that atom's core shell, with the other electrons relaxed and the nuclei held, as in the main line of an X-ray photoelectron spectrum (XPS). It counts from the clean face's vacuum level, with the substrate's own lines held where they are on the clean face, as spectra are aligned in practice. A measured spectrum counts from the sample's Fermi level, and so lies several eV lower, so it's the distances between the lines here, the substrate's included, that compare with one. A shift is this line less the other, so that a positive one is a higher binding energy. Its initial-state part is the change in the depth of the shell's Kohn–Sham level without a hole, and its final-state part is the rest, which is negative where the hole is better screened. Satellites, multiplets and vibrations are left out.", "method": "Plane-wave PAW DFT in VASP 6.6.1, in r²SCAN, HSE06 and PBEsol, all on that one structure, with a cutoff of 450 eV, real-space projectors, Gaussian smearing of 0.05 eV, a shifted 2×2 mesh, and the Coulomb kernel cut off across the vacuum. The PAW files are Si_GW, H, Mn_sv and C. Each energy is the difference of two self-consistent total energies, with and without the hole (ΔSCF). The hole is spherical and has no spin, and the rest of the core is frozen. The runs are spin-polarised, with the total moment held at 5 μB. The electron leaves the slab. Our own classical correction turns the thin slab, with a hole in every cell, into a thick solid with one hole. It treats the hole as a charge in a layered dielectric (after Komsa and Pasquarello, Phys. Rev. Lett. 110, 095505, 2013), whose permittivity is the slab's own answer to a field in r²SCAN. With a hole the bands' fillings are held, with few or no empty bands, so VASP's warnings of too few bands and of their order are expected. The energy is minimised until a step gains under 3 meV, or for at most 21 steps (twice, if those still gain over 30), in PBEsol from the ground state's orbitals, and then in each other functional from the last one's. That aims at the state which grows out of the ground state, though where the hole pulls an empty level down, electrons can drift into it. HSE06 took one point of that mesh, plus r²SCAN's change from there to the whole mesh. Charges are Bader's, from critic2, and count the hole's own. They're only a rough guide to a shift, since a hole makes its atom's basin swell, and the border between two atoms of one element moves easily. So a species' gain of Bader electrons overstates what the hole draws from the slab, most of all where its atom is bonded to the surface. A bond here is a distance within about 0.4 Å of the sum of two covalent radii.", "scale": "The calculation gives only differences, so each functional is made to match one measured line of each element, which no shift depends on: Mn 2p3/2 at 638.7 eV from the Fermi level in ferromagnetic MnP (as given by Grosvenor, 2008), with HSE06 made to match r²SCAN on Mn(MeCp)(CO)3 gas instead; C 1s at 290.84 eV in CH4 gas (as given by Wang and Chong, 2025); Si 2p3/2 at 107.1 eV in SiH4 gas (our estimate from the 107.3 eV that Ozaki et al., 2016 give for Si 2p, which we take for the doublet's centre). ", "known_errors": "Our lab check was on bare and ended faces of Si, Ge, diamond and SiC, small organic molecules on Si and Ge, and bare III–V faces. r²SCAN missed 31 measured shifts between two lines of one element in one sample by 0.12 eV on average, or 25% of their mean size (HSE06 by 0.12 eV and PBEsol by 0.14 eV), and by 0.6 at most, and had the right sign in 24 of the 25 of 0.2 eV or more. It missed 6 distances between lines of unlike elements by 0.17 eV on average, or 0.06% (HSE06 by 0.16 eV and PBEsol by 0.24 eV), and by 0.3 at most. In a change of those from one species or surface to another it missed by 0.23 eV, or 25% of the changes' mean size. That met our own marks. It had no case like this one, with such a species on this sort of substrate, so these values' errors may be larger. A transition metal's own line in a compound is less sure: r²SCAN missed 6 measured shifts of Ti, Cr, Fe and Co between gases by 0.45 eV on average, or 18% (HSE06 by 0.30 eV). The scale of Mn is set in a metallic crystal, and carries over to other materials less well. On such scales r²SCAN's binding energies of gases were off from measurements by -0.1 to +0.1 eV for Sn, -1.2 to -0.3 eV for Ti, -1.1 to -0.3 eV for Cr, +0.3 to +0.4 eV for Fe and +0.2 to +0.9 eV for Co (at most 0.3%), and no other element was tested. A distance between such a line and another element's has that error too, and shifts between like compounds should be surer. On the molecules by which we chose the PAW files, r²SCAN's shifts differed on average from those of all-electron PySCF, whose whole core relaxes, by 0.05 eV for C (1%; 10 molecules; 0.03 eV in the final-state part alone) and 0.18 eV for Si (7%; 6 molecules; 0.11 eV in the final-state part alone). No all-electron calculation has tested the frozen core of Mn. In tests on a few insulators and semiconductors, a line moved by 0.03 eV on average and 0.16 at most with the holes twice as far apart, at the same coverage (21 holes, in PBEsol); by 0.03 eV on average and 0.10 at most with a thicker slab (9 holes, in PBEsol); by 0.01 eV on average and 0.08 at most with a finer k-mesh (15 holes, in PBEsol); by 0.03 eV on average and 0.13 at most with a cutoff of 600 eV and exact projectors (9 holes, in r²SCAN). No shift of a surface species from a free molecule was checked against measurements, and such a one also has the error of the face's vacuum level. The lines are for this coverage, and include the field of the species in the other cells. In three PBEsol tests outside metals, a quarter of the coverage moved a line by 0.14 to 0.37 eV, or 14 to 27% of the species' change to the vacuum level. A line also depends on its structure: bonds 0.02 Å shorter moved one molecule's Hf 4f by 0.22 eV.", "substrate": {"about": "Its own lines are of a hole on one atom near the clean slab's middle, which is only 4 Å under its outermost atoms, moved by their initial-state shifts to the mean of that element's atoms there.", "binding_energy_eV": {"Si 2p3/2": {"r²SCAN": 103.85, "HSE06": 103.91, "PBEsol": 103.99}}, "standard_deviation_of_those_atoms'_levels_in_r²SCAN_eV": {"Si": 0.17}, "electronic_permittivity_in_the_slab's_middle_in_r²SCAN": 11.3, "change_of_the_vacuum_level_from_the_clean_face's_in_r²SCAN_eV": -0.52}, "lines": [{"line": "Mn 2p3/2", "atom": "Mn1", "which_is": "Mn in C5H5Mn, bonded to 5 C, and to Si of the surface", "atoms_like_it_with_itself": 1, "bond_lengths_ang": {"C": [2.31, 2.31, 2.32, 2.32, 2.33], "surface Si": [2.44]}, "height_over_the_clean_face's_outermost_heavy_atom_ang": 2.3, "doubt": "Its energy was slow to settle, probably as electrons drifted into a level that the hole pulls down. So every functional's value may include some or all of that transfer, and a measured line may be split, or lie higher. The atom has a moment, so its measured line is split by the hole's spin, and this is only about the mean of those parts.", "binding_energy_eV": {"r²SCAN": 645.41, "PBEsol": 645.13}, "shifts": [{"from": "free Mn(MeCp)(CO)3's Mn bonded to 8 C", "eV": {"r²SCAN": -0.64, "PBEsol": -1.05}, "initial-state_part_in_r²SCAN_eV": 0.26, "final-state_part_in_r²SCAN_eV": -0.9}], "in_r²SCAN": {"bader_charge_without_and_with_the_hole_e": [0.96, 0.9], "species'_gain_of_bader_electrons_with_the_hole": 0.68, "moment_without_and_with_the_hole_muB": [4.14, 3.4], "correction_for_the_hole's_images_already_included_eV": 2.75}}, {"line": "C 1s", "atom": "C2", "which_is": "C in C5H5Mn, bonded to H, 2 C and Mn", "atoms_like_it_with_itself": 5, "bond_lengths_ang": {"H": [1.08], "C": [1.42, 1.42], "Mn": [2.31]}, "height_over_the_clean_face's_outermost_heavy_atom_ang": 3.9, "binding_energy_eV": {"r²SCAN": 289.68, "HSE06": 289.74, "PBEsol": 289.74}, "shifts": [{"from": "free CH4's C bonded to 4 H", "eV": {"r²SCAN": -1.16, "HSE06": -1.1, "PBEsol": -1.1}, "initial-state_part_in_r²SCAN_eV": 1.63, "final-state_part_in_r²SCAN_eV": -2.79}], "in_r²SCAN": {"bader_charge_without_and_with_the_hole_e": [-0.18, -1.24], "species'_gain_of_bader_electrons_with_the_hole": 0.28, "correction_for_the_hole's_images_already_included_eV": 3.2}}, {"line": "Si 2p3/2", "atom": "Si3", "which_is": "surface Si bonded to 3 Si, and to Mn of the species", "atoms_like_it_with_itself": 1, "bond_lengths_ang": {"Si": [2.36, 2.37, 2.42], "species Mn": [2.44]}, "height_over_the_clean_face's_outermost_heavy_atom_ang": 0.1, "binding_energy_eV": {"r²SCAN": 103.57, "HSE06": 103.64, "PBEsol": 103.73}, "shifts": [{"from": "the substrate's own line", "eV": {"r²SCAN": -0.28, "HSE06": -0.27, "PBEsol": -0.26}, "initial-state_part_in_r²SCAN_eV": -0.35, "final-state_part_in_r²SCAN_eV": 0.07}], "in_r²SCAN": {"bader_charge_without_and_with_the_hole_e": [-0.09, -1.36], "correction_for_the_hole's_images_already_included_eV": 2.56}}], "agreement_of_the_functionals": {"shifts_whose_sign_they_agree_on": 3, "shifts_whose_sign_they_disagree_on": 0, "their_mean_span": "0.23 eV, or 32% of the shifts' mean size"}, "clean_face's_top_atoms'_binding_energies_in_r²SCAN_eV": ["Si bonded to H and 3 Si, 0.0 Å deep: 104.12", "Si bonded to 4 Si, 1.2 Å deep: 103.87"], "structure": {"about": "In Å, with z along the outward normal. The atoms with lines are numbered, and the rest of the species and the slab's nearest atoms follow.", "cell_ang": [[10.872, 0.0, 0.0], [0.0, 10.872, 0.0], [0.0, 0.0, 24.0]], "atoms": ["Mn1 0.00 0.00 0.00", "C2 -1.40 0.98 1.56", "Si3 0.87 -0.51 -2.23", "C -1.72 -0.41 1.50", "C -0.58 -1.13 1.95", "C 0.44 -0.20 2.27", "C -0.07 1.10 2.03", "H -2.06 1.79 1.29", "H -2.66 -0.83 1.18", "H -0.50 -2.21 2.01", "H 1.42 -0.44 2.64", "H 0.46 2.03 2.19", "Si 1.82 1.22 -3.53", "Si -0.86 -1.46 -3.54", "Si 2.58 -2.22 -2.30", "H -2.45 2.81 -0.92", "H -2.18 -2.87 -0.92", "H 2.99 -2.63 -0.92", "H 5.69 0.10 -0.91"]}, "run_times": ["the ground state of a slab in VASP, in PBEsol and then r²SCAN, with its answer to a field (90 atoms): 1,408 s on 16 vCPUs (AMD EPYC).", "the ground state of a slab in VASP, in PBEsol and then r²SCAN and then HSE06 (90 atoms): 1,482 s on 16 vCPUs (Intel Xeon).", "a core hole of a slab in VASP, in PBEsol and then r²SCAN, 3 runs (90 atoms): 567 to 786 s each on 16 vCPUs (AMD EPYC).", "a core hole of a slab in VASP, in PBEsol and then r²SCAN and then HSE06, 3 runs (90 atoms): 834 to 1,594 s each on 16 vCPUs (AMD EPYC)."]}